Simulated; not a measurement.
{"formula": "Sr5OS4", "space_group": "I4", "property": "piezoelectric response", "method": {"name": "r²SCAN+rVV10, from the Berry phases and stresses of strained cells, the Born charges and the vibrations at Γ, at 0 K, with the response to a field in r²SCAN", "program": "dft", "known_error": "In our tests of r²SCAN on three crystals like wurtzite, d₃₃ was 2 to 20% from the measured one, and a soft crystal's coefficients, or those whose electrons' and atoms' parts largely cancel, can be much further off."}, "notes": ["The coefficients are the independent ones of one domain, in Voigt's notation, with x along a and y in the plane of a and b. e is for a held strain, and d for a free crystal. Both change sign in the inverted crystal.", "The remaining notes are on the crystal's structure and ground state.", "The gap in r²SCAN+rVV10 is typically 20 to 30% too narrow, by our tests."], "values": {"largest_longitudinal_e_C_per_m2": 0.56, "largest_longitudinal_d_pC_per_N": 5.4, "largest_shear_d_pC_per_N": 4.9, "size_of_hydrostatic_d_pC_per_N": 3.4, "largest_longitudinal_g_mV_m_per_N": 56.2, "largest_thickness_coupling_k2_percent": 2.9, "largest_shear_thickness_coupling_k2_percent": 0.9, "largest_clamped_film_e31f_C_per_m2": 0.15, "largest_harvesting_figure_GPa": 0.21, "e_C_per_m2": {"e14": -0.01, "e15": 0.0, "e31": -0.04, "e33": 0.56}, "d_pC_per_N": {"d14": -0.3, "d15": 0.1, "d31": -1.0, "d33": 5.4}, "elastic_constants_GPa": {"C11": 120, "C12": 31.4, "C13": 20.5, "C33": 110, "C44": 28.6, "C66": 39.6, "C16": -9.6}}, "structure": {"cell": {"a": 9.22, "c": 5.959}, "sites": [["Sr", "2a", 0, 0, 0], ["Sr", "8c", 0.0906, 0.2784, 0.4559], ["O", "2a", 0, 0, 0.415], ["S", "8c", 0.0955, 0.2992, 0.9536]], "relaxed_in": "r²SCAN+rVV10", "starting_structure": "a calculated one from the Alexandria database"}, "ground_state": {"method": "r²SCAN+rVV10", "program": "dft", "energy_above_hull_meV_per_atom": 81, "magnetic_order": "none"}, "notes_on_the_results": {"notes": ["The longitudinal e is largest in size along c, at +0.56 C/m². Of that, −0.06 comes from the electrons with the atoms held, and +0.62 from the atoms' shifts.", "A plate's most nearly longitudinal thickness vibration has a coupling k² of up to 2.9%, with the plate's normal along c. Along it, the static permittivity with the cell held is 10.5, and the stiffness against stretching is 110 GPa. A shear thickness vibration's k² is up to 0.9%, with the normal along (x, y, z) = (0.23, 0.62, 0.75). Its motion is along (x, y, z) = (0.24, 0.70, −0.67), with an e of 0.23 C/m² in size and a stiffness at zero field of 48.8 GPa. The static permittivity along that normal is 12.3.", "In a film that its substrate holds in the plane, the transverse coefficient e₃₁,f, which is the charge on its faces for a stretch in the plane, is up to 0.15 C/m² in size, with the film's normal along (x, y, z) = (0.63, 0.63, 0.47). With that normal, e₃₁,f is +0.15 C/m² for a stretch along (x, y, z) = (−0.29, −0.37, 0.88), against −0.02 for one across that. Of the +0.15, −0.05 comes from the electrons with the atoms held, and +0.20 from the atoms' shifts. The harvesting figure e₃₁,f²/ε is up to 0.21 GPa, with the normal along c, where e₃₁,f is 0.14 C/m² in size and the film's relative permittivity is 10.8.", "In size, the largest longitudinal d is 5.4 pC/N, along c. The largest voltage coefficient g of a plate with electrodes on its faces, which is d over the free crystal's permittivity, both along its normal, is 56.2 mV m/N, along c. The largest shear coefficient of any cut is 4.9 pC/N in size, with the field along any direction 36° from c, and the shear in a plane that contains the field. The hydrostatic coefficient, which is the polarisation that an equal pressure on all sides gives, is 3.4 pC/N in size. For a field along the polar axis, in whichever sense gives the larger result, the least of the three principal strain coefficients is −1.0 pC/N."]}, "run_times": {"this_property": ["r²SCAN+rVV10 finite-difference Γ-point phonons with their ground state (10 atoms, 45 k-points): 88 s on 16 vCPUs (Intel Xeon).", "r²SCAN DFPT permittivity and Born charges with their ground state (10 atoms, 45 k-points, further k-points of its own for the field's response): 14 s on 16 vCPUs (Intel Xeon).", "r²SCAN+rVV10 single point with Berry-phase polarisation, 3 runs (10 atoms, 5×5×5 k-mesh): 16 to 25 s each on 4 vCPUs (Intel Xeon), summing to 66 s.", "r²SCAN+rVV10 single point with Berry-phase polarisation, 2 runs (10 atoms, 5×5×5 k-mesh): 18 to 25 s each on 16 vCPUs (Intel Xeon).", "Together these used 43 vCPU-minutes."]}}